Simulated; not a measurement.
{"formula": "Ca3SF3", "space_group": "R-3", "property": "effective masses", "method": {"name": "r²SCAN without spin–orbit coupling or phonons, as the bare bands' conductivity masses, averaged over each edge's carriers at 300 K", "program": "The DFT code and BoltzTraP2 26.3.1", "known_error": "We have no test on bands as narrow as its holes', whose masses depend strongly on the functional, and whose real carriers often hop as small polarons, while in our tests the electrons' masses of 12 semiconductors were 8% off HSE06's."}, "notes": ["A carrier's mass is the harmonic mean over directions.", "The distance to the next band is the least at one k-point, among the states within 0.1 eV of the edge.", "Coordinates of k are in the reciprocal axes of the conventional cell.", "The remaining notes are on the crystal's structure and ground state.", "The gap in r²SCAN is typically 20 to 30% too narrow, by our tests."], "structure": {"cell": {"a": 6.733, "c": 19.457}, "sites": [["Ca", "18f", -0.0001, 0.3288, 0.4142], ["S", "6c", 0, 0, 0.1666], ["F", "18f", -0.0001, 0.3331, 0.6267]], "relaxed_in": "r²SCAN", "starting_structure": "a calculated one from the Alexandria database"}, "values": {"electron_mass_mₑ": 1.9, "electron_masses_by_direction_mₑ": {"in the ab plane": 1.5, "along c": 4.7}, "electron_density_of_states_mass_mₑ": 2.2, "effective_density_of_conduction_states_at_300_K_per_cm3": 8.3e+19, "conduction_bottom_at": "zone-boundary point k = (0, 0, 1.5)", "distance_to_the_next_conduction_band_eV": 0.34, "hole_mass_mₑ": 5.7, "hole_masses_by_direction_mₑ": {"in the ab plane": 4.4, "along c": 13}, "hole_density_of_states_mass_mₑ": 14, "effective_density_of_valence_states_at_300_K_per_cm3": 1.3e+21, "valence_top_at": "zone-boundary point k = (0, 0.5, 1)", "distance_to_the_next_valence_band_eV": "over 3"}, "ground_state": {"method": "r²SCAN", "program": "dft", "energy_above_hull_meV_per_atom": 69, "magnetic_order": "none"}, "notes_on_the_results": {"notes": ["Holes, whose edge lies at the zone-boundary point k = (0, 0.5, 1): 4.42 mₑ in the ab plane and 12.9 along c, with a harmonic mean of 5.66. Their density-of-states mass, with all bands and valleys, is 14.0 mₑ. At the edge's own wavevector, the next band lies 3.29 eV lower. Among the states within 0.1 eV of the edge, that vertical distance falls to about 3.18 eV."]}, "run_times": {"this_property": ["r²SCAN single point with band energies, 2 runs (14 atoms, 50 k-points): 6 s (bands at 1 k-point) and 14 s (bands at 40 k-points) on 4 vCPUs (AMD EPYC).", "r²SCAN single point with band energies, 4 runs (14 atoms, 50 k-points): from 12 s (bands at 292 k-points) to 16 s (bands at 320 k-points) on 16 vCPUs (AMD EPYC), summing to 54 s.", "BoltzTraP2, band interpolation and Boltzmann transport (14 atoms, 3 bands, 472 irreducible k-points): 6 s on 4 vCPUs (AMD EPYC).", "Together these used 16 vCPU-minutes."]}}